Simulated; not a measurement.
{"title": "The residual resistivity of ZrN (rock salt) with Ti on sites of Zr, 2.9 for each 100 of all its sites, which is 6% of its Zr sites", "composition, at.%": {"Zr": 47.1, "N": 50.0, "Ti": 2.9}, "the perfect crystal": "ZrN (rock salt), Fm-3m (225)", "series": ["The residual resistivity of ZrN (rock salt) with Ti on sites of Zr", "The residual resistivity of ZrN (rock salt) with defects, about 3 for each 100 of all the crystal's sites", "The residual resistivity of nitrides with Ti on sites of the other element, about 3 for each 100 of all the crystal's sites"], "method": "The Kubo–Greenwood formula, summed by our own script on the levels and velocities of plane-wave PAW DFT in VASP 6.6.1, in r²SCAN, PBEsol and LDA, all on structures that PBEsol relaxed at 520 eV on 2×2×2 k-points. Each method has one self-consistent run on each cell, on 8 other inequivalent k-points, at 400 eV, with a Gaussian smearing of 0.1 eV and the PBE PAW datasets N, Ti_pv and Zr_sv. The runs have no spin, and no moments were tried. A periodic cell conducts perfectly by itself, so each one's conductivity, as a mean over directions, was summed with an added scattering rate η of 0.1 to 0.5 eV (a Lorentzian's half width), and fitted to 1/(ρ + aη) + cη. The result is the cells' mean ρ, and the extrapolation is our own. The atoms are at rest, so it leaves out phonons, as well as grain boundaries, surfaces, spin–orbit coupling and localisation beyond the cell.", "structures found by": "Three supercells of different shapes each had 104 Zr and 104 N sites. In each, 6 random Zr atoms were replaced by Ti. Each cell was shaken and relaxed on the learned potential PET-MAD, and PBEsol then relaxed its atoms and its cell. The disorder is frozen in, and wasn't annealed. We didn't calculate whether the crystal would hold so much, or would hold it in this form, so a real film may instead have other defects, clusters or a second phase.", "our tests": "We compared about 680 of our results with about 3 defects for each 100 sites, in PBEsol, with the dilute limit by another method and program, which they needn't match exactly. In hosts with ample carriers, about 530 defects with no spin gave a median of 0.99 times that limit, with four fifths between 0.78 and 1.22 times, and all between 0.3 and 2.5. Another 70 weak scatterers, whose limit is under 5 µΩ·cm, gave 0.8 to 2.3 times, and 34 that were run with spin 0.2 to 1.9. In semimetals and other hosts with few carriers, 46 gave 0.1 to 3.3 times. That leaves out the cases that we call unresolved and ten whose guests lay in another place, and no larger amount was compared. The functionals share these errors, so their spread is no bound on them.", "lab check": "This method narrowly passed its lab check on crystals. r²SCAN (or PBEsol, for three with moments) was off by a factor of 1.32 on average, where our limit for passing is 1.35, against the measured residual resistivities of 21 crystals with 2 to 26% of vacancies or solutes. It gave 0.6 to 1.3 times the measured value, but 3.5 times for one nitride whose perfect crystal is unstable. It put in the right order all ten pairs that differ only in amount, and whose measured values differ by over 20%. None had interstitials or exchanged atoms, and none was of NiAl, TiN, Ru, Mo, Rh or Ir.", "results": {"r²SCAN": {"the residual resistivity, in µΩ·cm": 1.3, "the same from each cell alone, µΩ·cm": [1.3, 1.5, 1.2], "the same from η of 0.2 to 0.6 eV, µΩ·cm": 1.5, "the same for the perfect crystal, which should give zero, µΩ·cm": 0.1, "states at the Fermi level, per eV and atom": 0.33, "the perfect crystal's states there": 0.31}, "PBEsol": {"the residual resistivity, in µΩ·cm": 1.2, "the same from each cell alone, µΩ·cm": [1.2, 1.4, 1.1], "the same from η of 0.2 to 0.6 eV, µΩ·cm": 1.4, "the same for the perfect crystal, which should give zero, µΩ·cm": 0.1, "states at the Fermi level, per eV and atom": 0.34, "the perfect crystal's states there": 0.32}, "LDA": {"the residual resistivity, in µΩ·cm": 1.3, "the same from each cell alone, µΩ·cm": [1.2, 1.4, 1.2], "the same from η of 0.2 to 0.6 eV, µΩ·cm": 1.4, "the same for the perfect crystal, which should give zero, µΩ·cm": 0.1, "states at the Fermi level, per eV and atom": 0.34, "the perfect crystal's states there": 0.32}}, "the methods' range, as % of their mean": 8, "the resistivity over the number of defects for each 100 of all the sites, µΩ·cm": {"r²SCAN": 0.45, "PBEsol": 0.42, "LDA": 0.45}, "each element's rough share of the states at the Fermi level within the atoms' spheres, in r²SCAN, %": {"Zr": 72, "N": 16, "Ti": 11}, "the relaxed cells, in PBEsol": {"density, g/cm³": 7.3, "the perfect crystal's density, g/cm³": 7.4, "swelling over the perfect crystal with as many sites, % by volume (unsure by 0.5 points or more)": -1.1, "the largest principal strain of any cell against the perfect crystal, at equal volumes, % (unsure by up to 2 points)": 0.3, "rms move of the atoms from their sites, Å": 0.03, "shortest and typical distance from an atom of the first element to the nearest of the second, Å": {"Ti–Ti": [3.12, 4.84], "Ti–Zr": [3.14, 3.17], "Ti–N": [2.17, 2.2], "Zr–Zr": [3.15, 3.19], "Zr–N": [2.23, 2.26], "N–N": [3.04, 3.19]}}, "the first cell": {"vectors, Å": [[6.813, -9.077, 6.816], [-11.328, -6.785, 0.003], [4.546, -6.804, -11.361]], "atoms, Å": [["N", -2.24, -18.13, -4.6], ["N", -2.26, -9.07, -9.09], ["N", 6.82, -15.87, -2.22], ["N", 9.09, -13.61, -2.28], ["N", 0.02, -18.09, -2.28], ["N", 2.29, -11.33, -6.81], ["N", 4.55, -9.07, -6.81], ["N", -4.52, -13.6, -6.87], ["N", 0.02, -15.88, -4.49], ["N", 2.29, -13.6, -4.54], ["N", 4.56, -11.34, -4.54], ["N", -4.51, -15.86, -4.55], ["N", 2.24, -15.87, -2.27], ["N", 4.55, -13.6, -2.27], ["N", 6.82, -11.35, -2.28], ["N", -2.2, -15.87, -2.28], ["N", -4.52, -9.06, -6.82], ["N", 4.61, -15.88, 0.0], ["N", 6.82, -13.66, 0.0], ["N", -2.24, -18.14, -0.01], ["N", -2.25, -11.33, -6.82], ["N", 0.02, -9.02, -6.81], ["N", 2.23, -6.8, -6.81], ["N", -6.79, -11.32, -6.82], ["N", -2.25, -13.61, -4.55], ["N", 0.02, -11.33, -4.54], ["N", 2.28, -9.07, -4.49], ["N", 4.54, -6.81, -4.55], ["N", -4.52, -11.33, -4.55], ["N", 0.02, -13.65, -2.27], ["N", 2.29, -11.29, -2.27], ["N", 4.5, -9.07, -2.27], ["N", -4.51, -13.6, -2.27], ["N", 0.03, -15.87, -0.05], ["N", 2.29, -13.6, 0.0], ["N", 4.55, -11.34, 0.0], ["N", -4.51, -15.87, 0.01], ["N", -4.52, -6.79, -4.55], ["N", 4.55, -13.61, 2.27], ["N", 6.82, -11.34, 2.27], ["N", -2.25, -15.86, 2.28], ["N", -2.24, -9.06, -4.55], ["N", 0.01, -6.8, -4.6], ["N", 2.27, -4.54, -4.55], ["N", -6.79, -9.06, -4.55], ["N", -2.24, -11.34, -2.27], ["N", 0.07, -9.07, -2.28], ["N", 2.28, -6.86, -2.28], ["N", -6.79, -11.33, -2.26], ["N", -2.25, -13.6, 0.01], ["N", 0.02, -11.34, 0.0], ["N", 2.28, -9.07, -0.05], ["N", 4.54, -6.81, 0.01], ["N", -4.52, -11.33, 0.02], ["N", 0.01, -13.6, 2.27], ["N", 2.28, -11.33, 2.27], ["N", 4.55, -9.06, 2.27], ["N", -4.52, -13.59, 2.33], ["N", -6.8, -6.79, -2.27], ["N", 2.27, -13.6, 4.55], ["N", 4.55, -11.32, 4.55], ["N", -4.52, -15.8, 4.55], ["N", -4.51, -9.06, -2.27], ["N", -2.25, -6.8, -2.28], ["N", 0.01, -4.53, -2.28], ["N", -9.06, -9.06, -2.27], ["N", -2.25, -9.06, 0.0], ["N", 0.01, -6.8, -0.01], ["N", 2.28, -4.53, 0.01], ["N", -6.79, -9.06, 0.01], ["N", -2.26, -11.33, 2.28], ["N", 0.01, -9.06, 2.27], ["N", 2.29, -6.79, 2.27], ["N", -6.79, -11.32, 2.33], ["N", -2.31, -13.6, 4.55], ["N", -0.01, -11.33, 4.55], ["N", 2.28, -9.06, 4.55], ["N", 4.6, -6.75, 4.55], ["N", -0.03, -18.18, -6.81], ["N", -6.81, -4.53, 0.0], ["N", 6.82, -18.14, -4.53], ["N", 9.1, -15.86, -4.54], ["N", 0.03, -20.39, -4.59], ["N", -4.53, -6.79, 0.0], ["N", -2.26, -4.53, 0.0], ["N", 0.0, -2.25, 0.01], ["N", -9.07, -6.78, 0.05], ["N", -4.53, -9.07, 2.29], ["N", -2.27, -6.8, 2.27], ["N", 0.01, -4.52, 2.27], ["N", -4.51, -15.8, -9.08], ["N", 2.28, -15.88, -6.81], ["N", 4.57, -13.6, -6.82], ["N", 6.88, -11.33, -6.82], ["N", -2.25, -15.92, -6.81], ["N", 2.28, -18.14, -4.54], ["N", 4.55, -15.87, -4.54], ["N", 6.83, -13.6, -4.54], ["N", -2.3, -13.6, -9.09], ["N", 0.01, -11.33, -9.08], ["N", 2.29, -9.06, -9.08], ["N", 4.59, -6.79, -9.09], ["N", -4.52, -11.37, -9.09], ["N", 0.01, -13.61, -6.81], ["Ti", -2.22, -18.15, -6.81], ["Ti", -4.52, -13.59, -9.08], ["Ti", 0.02, -15.87, -2.27], ["Ti", 0.02, -6.8, -6.82], ["Ti", 2.28, -9.07, -2.27], ["Ti", -4.54, -13.57, 4.55], ["Zr", 6.85, -13.59, -6.82], ["Zr", 2.28, -20.41, -4.54], ["Zr", 4.55, -18.14, -4.54], ["Zr", 6.83, -15.87, -4.54], ["Zr", 9.11, -13.59, -4.57], ["Zr", 0.01, -13.6, -9.08], ["Zr", 2.28, -11.33, -9.08], ["Zr", 4.57, -9.05, -9.08], ["Zr", 0.0, -15.89, -6.81], ["Zr", 2.29, -13.6, -6.81], ["Zr", 4.56, -11.33, -6.81], ["Zr", 0.01, -18.14, -4.56], ["Zr", 2.27, -15.87, -4.53], ["Zr", 4.56, -13.61, -4.54], ["Zr", 6.84, -11.34, -4.56], ["Zr", 0.04, -20.41, -2.27], ["Zr", 2.27, -18.12, -2.27], ["Zr", 4.57, -15.87, -2.26], ["Zr", 6.83, -13.62, -2.26], ["Zr", -2.27, -11.34, -9.08], ["Zr", 0.01, -9.05, -9.07], ["Zr", 2.27, -6.8, -9.07], ["Zr", -4.5, -15.86, -6.83], ["Zr", -2.26, -13.6, -6.83], ["Zr", 0.02, -11.33, -6.81], ["Zr", 2.27, -9.05, -6.81], ["Zr", 4.56, -6.81, -6.83], ["Zr", -2.23, -15.88, -4.54], ["Zr", 0.02, -13.62, -4.53], ["Zr", 2.28, -11.32, -4.53], ["Zr", 4.54, -9.07, -4.53], ["Zr", -2.23, -18.12, -2.28], ["Zr", 2.27, -13.62, -2.27], ["Zr", 4.54, -11.33, -2.27], ["Zr", 0.03, -18.12, -0.02], ["Zr", 2.28, -15.87, -0.02], ["Zr", 4.57, -13.62, 0.0], ["Zr", 6.82, -11.34, 0.0], ["Zr", -4.52, -11.34, -6.84], ["Zr", -2.24, -9.05, -6.82], ["Zr", 2.26, -4.55, -6.82], ["Zr", -4.52, -13.6, -4.54], ["Zr", -2.25, -11.33, -4.54], ["Zr", 0.03, -9.05, -4.54], ["Zr", 2.27, -6.82, -4.55], ["Zr", -4.51, -15.86, -2.27], ["Zr", -2.23, -13.62, -2.27], ["Zr", 0.03, -11.32, -2.27], ["Zr", 4.53, -6.82, -2.27], ["Zr", -2.23, -15.87, -0.01], ["Zr", 0.02, -13.62, -0.02], ["Zr", 2.28, -11.32, -0.02], ["Zr", 4.54, -9.07, -0.01], ["Zr", -2.24, -18.13, 2.27], ["Zr", 0.02, -15.87, 2.27], ["Zr", 2.28, -13.6, 2.27], ["Zr", 4.55, -11.33, 2.27], ["Zr", -6.79, -11.33, -4.54], ["Zr", -4.52, -9.06, -4.55], ["Zr", -2.24, -6.8, -4.56], ["Zr", 0.01, -4.55, -4.56], ["Zr", -4.52, -11.33, -2.27], ["Zr", -2.25, -9.06, -2.27], ["Zr", 0.03, -6.81, -2.28], ["Zr", 2.27, -4.54, -2.27], ["Zr", -4.52, -13.6, 0.0], ["Zr", -2.25, -11.33, 0.0], ["Zr", 0.03, -9.07, -0.02], ["Zr", 2.28, -6.81, -0.01], ["Zr", -4.52, -15.85, 2.29], ["Zr", -2.27, -13.6, 2.29], ["Zr", 0.01, -11.33, 2.27], ["Zr", 2.28, -9.06, 2.27], ["Zr", 4.56, -6.79, 2.31], ["Zr", -2.26, -15.85, 4.55], ["Zr", 0.01, -13.6, 4.55], ["Zr", 2.28, -11.33, 4.55], ["Zr", 4.56, -9.05, 4.55], ["Zr", -6.79, -9.06, -2.27], ["Zr", -4.53, -6.79, -2.27], ["Zr", -2.26, -4.53, -2.27], ["Zr", 0.0, -2.26, -2.27], ["Zr", -6.79, -11.33, 0.01], ["Zr", -4.53, -9.06, 0.01], ["Zr", -2.26, -6.8, 0.0], ["Zr", 0.01, -4.53, 0.0], ["Zr", -4.54, -11.34, 2.31], ["Zr", -2.26, -9.07, 2.28], ["Zr", 0.01, -6.8, 2.27], ["Zr", 2.29, -4.53, 2.29], ["Zr", -2.28, -11.35, 4.55], ["Zr", 0.01, -9.06, 4.55], ["Zr", -9.06, -9.04, 0.02], ["Zr", -6.81, -6.79, 0.02], ["Zr", -4.53, -4.53, 0.0], ["Zr", -2.26, -2.25, 0.0], ["Zr", 0.04, -22.65, -4.54], ["Zr", -6.8, -9.06, 2.29]]}, "run_times": ["relaxations with the learned potential PET-MAD, and not DFT, 4 runs (208 atoms): 24 to 28 s each on 4 vCPUs (AMD EPYC, Intel Xeon).", "PBEsol relaxation, in VASP, 4 runs (208 atoms): 1,912 to 4,091 s each on 32 vCPUs (AMD EPYC).", "r²SCAN single point with optical matrix elements, in VASP, 6 runs (208 atoms): 1,809 to 4,584 s each on 32 vCPUs (AMD EPYC, Intel Xeon).", "PBEsol single point with optical matrix elements, in VASP, 6 runs (208 atoms): 1,784 to 4,196 s each on 32 vCPUs (AMD EPYC, Intel Xeon).", "LDA single point with optical matrix elements, in VASP, 6 runs (208 atoms): 1,789 to 3,104 s each on 32 vCPUs (AMD EPYC, Intel Xeon)."]}